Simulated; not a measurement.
{"material": "amorphous Hf₀.₈Ba₀.₂O₁.₈ on GaN", "family": "amorphous insulators on GaN and silicon carbide", "design": {"channel": "GaN", "host": "Hf", "guest": "Ba", "share": 0.2, "nitrogen": 0}, "what": "one periodic stack of amorphous Hf₀.₈Ba₀.₂O₁.₈ and GaN(0001), with two interfaces", "formula": "Ba7Ga120Hf28H18N120O72", "method": "Quenched from the melt with the learned potential PET-MAD, and partly relaxed in r²SCAN with the channel's inner planes held. The barriers use this stack's line-up, HSE06 edges for the channel, and dielectric-dependent PBE0 edges for the vibrating glass. The channel is two mirrored halves, whose backs are capped with hydrogen and face each other across a gap.", "check_against_measurements": {"summary": "Barriers for holes were compared with 18 photoemission values from three groups, mostly of simple oxides on GaN. A change of insulator within one group's values was 0.63 eV off, against 1.03 eV for predicting no change, but among the metal oxides alone it was hardly better than predicting no change. Barriers for electrons failed the same check (1.6 eV off, no better than no change), and oxynitrides, the interface's own dipole and the other properties are unchecked.", "properties": {"barrier for holes": {"bar": "missed, with an error in a change of 0.63 eV, where 0.5 was allowed and predicting no change gives 1.03", "least_change_taken_as_resolved": "0.65 eV"}}, "failed": {"barrier for electrons": "an error in a change of 1.63 eV, against a bar of 0.50 and 1.60 for predicting no change"}}, "known_limit": "Against 12 measured cases on GaN and SiC, ten of this method's conduction edges were within about 0.8 eV, as often high as low. MgO's was about 3 eV too low, and that of an oxide of Al and Ti 1.5 eV too high. So a change in the barrier for electrons between insulators was no better than predicting none.", "caveats": ["By our own rule, a cell is partly crystallised if its cations' strongest Bragg peak is over half a perfect crystal's. Glassy ones have 0.15 to 0.4 of it, and some lie between.", "The hybrid's gaps of these glasses can miss those of real films by about 2 eV either way. Silica's is 9.9 eV against a measured 8.9 (Afanas'ev and Stesmans, 2000), and MgO's barriers on GaN are 2.3 eV for holes and 0.1 for electrons, against a measured 1.2 and 2.8 (Supardan and colleagues, 2019)."], "against_photoemission": "This very pair wasn't compared. In the check's HfO₂ on GaN, the barrier for holes is 0.31 eV above the median of 2 series of measurements (whose values span 1.3 eV). This design may miss by another amount.", "quench_ps": 13.8, "partly_crystallised": false, "strongest_bragg_peak_of_the_cations": 0.304, "barriers_ev": {"electrons": 1.713, "holes": 1.29}, "r2scan_gap_at_one_k_point_ev": 2.262, "largest_force_left_ev_angstrom": 0.097, "structure_from_learned_potential": {"lattice_angstrom": [[9.567, 5.524, 0.0], [-9.567, 5.524, 0.0], [0.0, 0.0, 46.075]], "sites_fractional": [["Ga", 0.9938, 0.4979, 0.6084], ["Ga", 0.1609, 0.8305, 0.6088], ["Ga", 0.9963, 0.9973, 0.6082], ["Ga", 0.1575, 0.332, 0.6105], ["Ga", 0.3272, 0.6629, 0.6085], ["Ga", 0.3313, 0.1663, 0.6062], ["Ga", 0.4936, 0.4942, 0.6044], ["Ga", 0.6586, 0.8287, 0.6086], ["Ga", 0.4957, 0.9983, 0.6102], ["Ga", 0.6656, 0.3343, 0.6083], ["Ga", 0.8281, 0.665, 0.6083], ["Ga", 0.8254, 0.1607, 0.6103], ["N", 0.1619, 0.6643, 0.5953], ["N", 0.33, 0.9977, 0.5949], ["N", 0.1633, 0.1683, 0.5952], ["N", 0.3244, 0.4948, 0.5944], ["N", 0.4931, 0.8303, 0.5949], ["N", 0.4989, 0.3297, 0.5934], ["N", 0.6612, 0.6647, 0.5943], ["N", 0.8277, 0.9949, 0.5954], ["N", 0.6631, 0.1662, 0.5957], ["N", 0.8299, 0.4987, 0.5942], ["N", 0.9949, 0.8314, 0.5945], ["N", 0.9908, 0.329, 0.5954], ["Ga", 0.1661, 0.6665, 0.5527], ["Ga", 0.3334, 0.9992, 0.5526], ["Ga", 0.166, 0.1675, 0.5526], ["Ga", 0.331, 0.4991, 0.5522], ["Ga", 0.4991, 0.8331, 0.5527], ["Ga", 0.5005, 0.3325, 0.5515], ["Ga", 0.667, 0.6675, 0.5521], ["Ga", 0.8326, 0.9995, 0.5528], ["Ga", 0.6665, 0.1665, 0.5531], ["Ga", 0.8331, 0.4997, 0.5523], ["Ga", 0.9996, 0.8332, 0.5524], ["Ga", 0.9986, 0.3325, 0.553], ["N", 0.0, 0.5, 0.5387], ["N", 0.1667, 0.8333, 0.5387], ["N", 0.0, 0.0, 0.5387], ["N", 0.1667, 0.3333, 0.5387], ["N", 0.3333, 0.6667, 0.5387], ["N", 0.3333, 0.1667, 0.5387], ["N", 0.5, 0.5, 0.5387], ["N", 0.6667, 0.8333, 0.5387], ["N", 0.5, 0.0, 0.5387], ["N", 0.6667, 0.3333, 0.5387], ["N", 0.8333, 0.6667, 0.5387], ["N", 0.8333, 0.1667, 0.5387], ["Ga", 0.0, 0.5, 0.4962], ["Ga", 0.1667, 0.8333, 0.4962], ["Ga", 0.0, 0.0, 0.4962], ["Ga", 0.1667, 0.3333, 0.4962], ["Ga", 0.3333, 0.6667, 0.4962], ["Ga", 0.3333, 0.1667, 0.4962], ["Ga", 0.5, 0.5, 0.4962], ["Ga", 0.6667, 0.8333, 0.4962], ["Ga", 0.5, 0.0, 0.4962], ["Ga", 0.6667, 0.3333, 0.4962], ["Ga", 0.8333, 0.6667, 0.4962], ["Ga", 0.8333, 0.1667, 0.4962], ["N", 0.1667, 0.6667, 0.4823], ["N", 0.3333, 1.0, 0.4823], ["N", 0.1667, 0.1667, 0.4823], ["N", 0.3333, 0.5, 0.4823], ["N", 0.5, 0.8333, 0.4823], ["N", 0.5, 0.3333, 0.4823], ["N", 0.6667, 0.6667, 0.4823], ["N", 0.8333, 1.0, 0.4823], ["N", 0.6667, 0.1667, 0.4823], ["N", 0.8333, 0.5, 0.4823], ["N", 0.0, 0.8333, 0.4823], ["N", 1.0, 0.3333, 0.4823], ["Ga", 0.1667, 0.6667, 0.4399], ["Ga", 0.3333, 1.0, 0.4399], ["Ga", 0.1667, 0.1667, 0.4399], ["Ga", 0.3333, 0.5, 0.4399], ["Ga", 0.5, 0.8333, 0.4399], ["Ga", 0.5, 0.3333, 0.4399], ["Ga", 0.6667, 0.6667, 0.4399], ["Ga", 0.8333, 1.0, 0.4399], ["Ga", 0.6667, 0.1667, 0.4399], ["Ga", 0.8333, 0.5, 0.4399], ["Ga", 0.0, 0.8333, 0.4399], ["Ga", 1.0, 0.3333, 0.4399], ["N", 0.0, 0.5, 0.426], ["N", 0.1667, 0.8333, 0.426], ["N", 0.0, 0.0, 0.426], ["N", 0.1667, 0.3333, 0.426], ["N", 0.3333, 0.6667, 0.426], ["N", 0.3333, 0.1667, 0.426], ["N", 0.5, 0.5, 0.426], ["N", 0.6667, 0.8333, 0.426], ["N", 0.5, 0.0, 0.426], ["N", 0.6667, 0.3333, 0.426], ["N", 0.8333, 0.6667, 0.426], ["N", 0.8333, 0.1667, 0.426], ["Ga", 0.0, 0.5, 0.3835], ["Ga", 0.1667, 0.8333, 0.3835], ["Ga", 0.0, 0.0, 0.3835], ["Ga", 0.1667, 0.3333, 0.3835], ["Ga", 0.3333, 0.6667, 0.3835], ["Ga", 0.3333, 0.1667, 0.3835], ["Ga", 0.5, 0.5, 0.3835], ["Ga", 0.6667, 0.8333, 0.3835], ["Ga", 0.5, 0.0, 0.3835], ["Ga", 0.6667, 0.3333, 0.3835], ["Ga", 0.8333, 0.6667, 0.3835], ["Ga", 0.8333, 0.1667, 0.3835], ["N", 0.1667, 0.6667, 0.3696], ["N", 0.3333, 1.0, 0.3696], ["N", 0.1667, 0.1667, 0.3696], ["N", 0.3333, 0.5, 0.3696], ["N", 0.5, 0.8333, 0.3696], ["N", 0.5, 0.3333, 0.3696], ["N", 0.6667, 0.6667, 0.3696], ["N", 0.8333, 1.0, 0.3696], ["N", 0.6667, 0.1667, 0.3696], ["N", 0.8333, 0.5, 0.3696], ["N", 0.0, 0.8333, 0.3696], ["N", 1.0, 0.3333, 0.3696], ["H", 0.3333, 1.0, 0.3475], ["H", 0.1667, 0.1667, 0.3475], ["H", 0.3333, 0.5, 0.3475], ["H", 0.5, 0.8333, 0.3475], ["H", 0.6667, 0.6667, 0.3475], ["H", 0.6667, 0.1667, 0.3475], ["H", 0.8333, 0.5, 0.3475], ["H", 0.0, 0.8333, 0.3475], ["H", 1.0, 0.3333, 0.3475], ["Ga", 0.9984, 0.4945, 0.9992], ["Ga", 0.174, 0.8381, 0.9973], ["Ga", 0.0048, 0.0016, 0.9995], ["Ga", 0.169, 0.333, 0.0009], ["Ga", 0.3331, 0.6652, 0.9997], ["Ga", 0.3381, 0.1688, 0.998], ["Ga", 0.4997, 0.5015, 0.9989], ["Ga", 0.6659, 0.831, 0.0044], ["Ga", 0.5015, 0.0003, 0.0006], ["Ga", 0.6687, 0.3379, 0.0023], ["Ga", 0.8349, 0.6671, 0.0004], ["Ga", 0.8343, 0.1634, 0.0015], ["N", 0.1661, 0.6665, 0.0121], ["N", 0.3368, 0.0019, 0.0136], ["N", 0.1709, 0.1669, 0.0132], ["N", 0.3337, 0.5009, 0.0142], ["N", 0.4977, 0.8331, 0.0145], ["N", 0.4999, 0.3356, 0.0137], ["N", 0.6664, 0.6632, 0.0149], ["N", 0.8362, 0.9988, 0.0149], ["N", 0.6675, 0.1668, 0.0141], ["N", 0.8372, 0.5026, 0.0144], ["N", 0.0057, 0.8343, 0.013], ["N", 0.0008, 0.3304, 0.0146], ["Ga", 0.1665, 0.6671, 0.0553], ["Ga", 0.3332, 0.0002, 0.0559], ["Ga", 0.1676, 0.1666, 0.0559], ["Ga", 0.3338, 0.5004, 0.0563], ["Ga", 0.4988, 0.8332, 0.0568], ["Ga", 0.4991, 0.3335, 0.056], ["Ga", 0.6664, 0.6648, 0.0568], ["Ga", 0.8348, 0.0005, 0.0569], ["Ga", 0.6666, 0.1664, 0.0566], ["Ga", 0.8346, 0.5009, 0.0565], ["Ga", 0.0014, 0.8336, 0.0556], ["Ga", 0.0005, 0.3335, 0.0565], ["N", 0.0, 0.5, 0.0703], ["N", 0.1667, 0.8333, 0.0703], ["N", 0.0, 0.0, 0.0703], ["N", 0.1667, 0.3333, 0.0703], ["N", 0.3333, 0.6667, 0.0703], ["N", 0.3333, 0.1667, 0.0703], ["N", 0.5, 0.5, 0.0703], ["N", 0.6667, 0.8333, 0.0703], ["N", 0.5, 0.0, 0.0703], ["N", 0.6667, 0.3333, 0.0703], ["N", 0.8333, 0.6667, 0.0703], ["N", 0.8333, 0.1667, 0.0703], ["Ga", 0.0, 0.5, 0.1127], ["Ga", 0.1667, 0.8333, 0.1127], ["Ga", 0.0, 0.0, 0.1127], ["Ga", 0.1667, 0.3333, 0.1127], ["Ga", 0.3333, 0.6667, 0.1127], ["Ga", 0.3333, 0.1667, 0.1127], ["Ga", 0.5, 0.5, 0.1127], ["Ga", 0.6667, 0.8333, 0.1127], ["Ga", 0.5, 0.0, 0.1127], ["Ga", 0.6667, 0.3333, 0.1127], ["Ga", 0.8333, 0.6667, 0.1127], ["Ga", 0.8333, 0.1667, 0.1127], ["N", 0.1667, 0.6667, 0.1266], ["N", 0.3333, 1.0, 0.1266], ["N", 0.1667, 0.1667, 0.1266], ["N", 0.3333, 0.5, 0.1266], ["N", 0.5, 0.8333, 0.1266], ["N", 0.5, 0.3333, 0.1266], ["N", 0.6667, 0.6667, 0.1266], ["N", 0.8333, 1.0, 0.1266], ["N", 0.6667, 0.1667, 0.1266], ["N", 0.8333, 0.5, 0.1266], ["N", 0.0, 0.8333, 0.1266], ["N", 1.0, 0.3333, 0.1266], ["Ga", 0.1667, 0.6667, 0.1691], ["Ga", 0.3333, 1.0, 0.1691], ["Ga", 0.1667, 0.1667, 0.1691], ["Ga", 0.3333, 0.5, 0.1691], ["Ga", 0.5, 0.8333, 0.1691], ["Ga", 0.5, 0.3333, 0.1691], ["Ga", 0.6667, 0.6667, 0.1691], ["Ga", 0.8333, 1.0, 0.1691], ["Ga", 0.6667, 0.1667, 0.1691], ["Ga", 0.8333, 0.5, 0.1691], ["Ga", 0.0, 0.8333, 0.1691], ["Ga", 1.0, 0.3333, 0.1691], ["N", 0.0, 0.5, 0.183], ["N", 0.1667, 0.8333, 0.183], ["N", 0.0, 0.0, 0.183], ["N", 0.1667, 0.3333, 0.183], ["N", 0.3333, 0.6667, 0.183], ["N", 0.3333, 0.1667, 0.183], ["N", 0.5, 0.5, 0.183], ["N", 0.6667, 0.8333, 0.183], ["N", 0.5, 0.0, 0.183], ["N", 0.6667, 0.3333, 0.183], ["N", 0.8333, 0.6667, 0.183], ["N", 0.8333, 0.1667, 0.183], ["Ga", 0.0, 0.5, 0.2255], ["Ga", 0.1667, 0.8333, 0.2255], ["Ga", 0.0, 0.0, 0.2255], ["Ga", 0.1667, 0.3333, 0.2255], ["Ga", 0.3333, 0.6667, 0.2255], ["Ga", 0.3333, 0.1667, 0.2255], ["Ga", 0.5, 0.5, 0.2255], ["Ga", 0.6667, 0.8333, 0.2255], ["Ga", 0.5, 0.0, 0.2255], ["Ga", 0.6667, 0.3333, 0.2255], ["Ga", 0.8333, 0.6667, 0.2255], ["Ga", 0.8333, 0.1667, 0.2255], ["N", 0.1667, 0.6667, 0.2394], ["N", 0.3333, 1.0, 0.2394], ["N", 0.1667, 0.1667, 0.2394], ["N", 0.3333, 0.5, 0.2394], ["N", 0.5, 0.8333, 0.2394], ["N", 0.5, 0.3333, 0.2394], ["N", 0.6667, 0.6667, 0.2394], ["N", 0.8333, 1.0, 0.2394], ["N", 0.6667, 0.1667, 0.2394], ["N", 0.8333, 0.5, 0.2394], ["N", 0.0, 0.8333, 0.2394], ["N", 1.0, 0.3333, 0.2394], ["H", 0.3333, 1.0, 0.2615], ["H", 0.1667, 0.1667, 0.2615], ["H", 0.3333, 0.5, 0.2615], ["H", 0.5, 0.8333, 0.2615], ["H", 0.6667, 0.6667, 0.2615], ["H", 0.6667, 0.1667, 0.2615], ["H", 0.8333, 0.5, 0.2615], ["H", 0.0, 0.8333, 0.2615], ["H", 1.0, 0.3333, 0.2615], ["O", 0.7153, 0.3343, 0.7055], ["O", 0.2107, 0.8611, 0.9574], ["O", 0.4787, 0.5, 0.9592], ["O", 0.1688, 0.3411, 0.9605], ["Hf", 0.1847, 0.0114, 0.6688], ["Ba", 0.0363, 0.0203, 0.8092], ["O", 0.8248, 0.6778, 0.9606], ["Ba", 0.3558, 0.6214, 0.7982], ["Hf", 0.4044, 0.4369, 0.8596], ["O", 0.3235, 0.5942, 0.7443], ["O", 0.4307, 0.8542, 0.7691], ["Hf", 0.6363, 0.9671, 0.6755], ["O", 0.5872, 0.8403, 0.8578], ["O", 0.2006, 0.0093, 0.9009], ["O", 0.3689, 0.3826, 0.9025], ["O", 0.1113, 0.3291, 0.6499], ["O", 0.1755, 0.7014, 0.8756], ["O", 0.5972, 0.3167, 0.7643], ["Hf", 0.1533, 0.7782, 0.8386], ["O", 0.3429, 0.1748, 0.6475], ["Hf", 0.4014, 0.7887, 0.7277], ["O", 0.5189, 0.0015, 0.9582], ["O", 0.3643, 0.8343, 0.8314], ["Hf", 0.4994, 0.3331, 0.6718], ["O", 0.7252, 0.1734, 0.7511], ["O", 0.3145, 0.6251, 0.6485], ["O", 0.5402, 0.7678, 0.7026], ["O", 0.5248, 0.9952, 0.7106], ["O", 0.8171, 0.6457, 0.6472], ["Hf", 0.514, 0.8261, 0.9366], ["O", 0.8128, 0.0167, 0.6994], ["Ba", 0.0417, 0.6638, 0.9258], ["O", 0.5363, 0.5612, 0.7611], ["O", 0.4253, 0.8928, 0.9049], ["Ba", 0.6269, 0.4689, 0.9214], ["O", 0.104, 0.6067, 0.8162], ["O", 0.9211, 0.4286, 0.7662], ["O", 0.2371, 0.7069, 0.7011], ["O", 0.1481, 0.471, 0.9129], ["O", 0.4151, 0.2033, 0.7058], ["Hf", 0.6135, 0.4719, 0.7882], ["Hf", 0.8276, 0.8443, 0.9423], ["Hf", 0.7569, 0.2674, 0.7933], ["O", 0.1558, 0.8476, 0.6479], ["O", 0.3189, 0.5529, 0.8533], ["Hf", 0.4763, 0.6183, 0.6695], ["O", 0.8267, 0.1611, 0.9609], ["O", 0.4685, 0.4324, 0.8186], ["O", 0.5331, 0.1707, 0.9114], ["O", 0.1306, 0.1255, 0.6978], ["O", 0.6061, 0.5888, 0.8688], ["O", 0.5701, 0.1263, 0.8111], ["Hf", 0.8388, 0.5235, 0.6737], ["O", 0.1885, 0.9299, 0.7079], ["O", 0.6779, 0.3433, 0.9624], ["Hf", 0.9979, 0.3108, 0.9361], ["O", 0.0127, 0.3117, 0.7028], ["O", 0.5159, 0.0004, 0.6491], ["Hf", 0.0966, 0.0973, 0.8839], ["O", 0.2709, 0.2857, 0.7508], ["Hf", 0.2065, 0.0923, 0.7364], ["Hf", 0.3234, 0.4858, 0.9332], ["O", 0.4744, 0.4679, 0.6443], ["Ba", 0.6563, 0.1014, 0.8647], ["Hf", 0.0764, 0.7283, 0.7188], ["Ba", 0.7785, 0.7965, 0.7341], ["Hf", 0.9801, 0.1474, 0.6764], ["O", 0.7934, 0.6422, 0.776], ["O", 0.8563, 0.226, 0.8224], ["Hf", 0.386, 0.7465, 0.873], ["O", 0.7674, 0.4398, 0.8106], ["O", 0.0315, 0.9805, 0.7553], ["Hf", 0.9462, 0.6113, 0.7911], ["O", 0.3537, 0.6702, 0.959], ["O", 0.3034, 0.4842, 0.6931], ["O", 0.8431, 0.7532, 0.9056], ["O", 0.987, 0.5056, 0.6493], ["O", 0.2361, 0.9695, 0.8175], ["O", 0.444, 0.6643, 0.9073], ["O", 0.9867, 0.4643, 0.9602], ["Hf", 0.1393, 0.4987, 0.6774], ["O", 0.089, 0.7257, 0.7601], ["Hf", 0.8757, 0.3365, 0.7278], ["Hf", 0.7307, 0.7969, 0.8763], ["O", 0.8104, 0.1194, 0.6498], ["Hf", 0.6787, 0.1972, 0.9406], ["Hf", 0.5437, 0.1692, 0.7324], ["O", 0.9226, 0.957, 0.8617], ["Hf", 0.3954, 0.9782, 0.796], ["O", 0.0228, 0.019, 0.6484], ["O", 0.2026, 0.2409, 0.8541], ["O", 0.6654, 0.3581, 0.6497], ["O", 0.3636, 0.0604, 0.7574], ["O", 0.3556, 0.1617, 0.9587], ["O", 0.9893, 0.5217, 0.7037], ["Ba", 0.0443, 0.4003, 0.8598], ["O", 0.6592, 0.8246, 0.9644], ["O", 0.9917, 0.9942, 0.9597], ["O", 0.8282, 0.2905, 0.9099], ["O", 0.7043, 0.8916, 0.912], ["Hf", 0.3406, 0.0261, 0.9306], ["O", 0.0121, 0.1799, 0.9065], ["O", 0.9736, 0.7505, 0.8231], ["Hf", 0.3876, 0.4634, 0.7319], ["O", 0.5408, 0.5007, 0.6979], ["O", 0.6223, 0.8041, 0.649], ["O", 0.8896, 0.6824, 0.7033]]}, "structure_after_r2scan": {"lattice_angstrom": [[9.567, 5.524, 0.0], [-9.567, 5.524, 0.0], [0.0, 0.0, 46.075]], "sites_fractional": [["Ga", 0.9957, 0.4993, 0.6086], ["Ga", 0.1626, 0.8319, 0.6091], ["Ga", 0.9979, 0.9985, 0.6085], ["Ga", 0.1595, 0.3335, 0.6104], ["Ga", 0.3293, 0.6646, 0.6086], ["Ga", 0.333, 0.1674, 0.6063], ["Ga", 0.4948, 0.4957, 0.6045], ["Ga", 0.6607, 0.8303, 0.6087], ["Ga", 0.4976, 0.9992, 0.6104], ["Ga", 0.6674, 0.3356, 0.6086], ["Ga", 0.8295, 0.6659, 0.6088], ["Ga", 0.8274, 0.1624, 0.6104], ["N", 0.1636, 0.6657, 0.5954], ["N", 0.3317, 0.9989, 0.595], ["N", 0.1649, 0.1693, 0.5953], ["N", 0.3259, 0.4963, 0.5943], ["N", 0.4951, 0.8315, 0.595], ["N", 0.5007, 0.3312, 0.5936], ["N", 0.6628, 0.6658, 0.5945], ["N", 0.8297, 0.9968, 0.5956], ["N", 0.6648, 0.1675, 0.5958], ["N", 0.8314, 0.5, 0.5944], ["N", 0.9963, 0.8325, 0.5948], ["N", 0.9927, 0.3305, 0.5955], ["Ga", 0.1663, 0.6667, 0.5528], ["Ga", 0.3336, 0.9993, 0.5528], ["Ga", 0.1662, 0.1677, 0.5527], ["Ga", 0.331, 0.4992, 0.5523], ["Ga", 0.4992, 0.8333, 0.5528], ["Ga", 0.5007, 0.3326, 0.5516], ["Ga", 0.6673, 0.6677, 0.5523], ["Ga", 0.8329, 0.9997, 0.553], ["Ga", 0.6666, 0.1667, 0.5532], ["Ga", 0.8332, 0.5, 0.5525], ["Ga", 0.9996, 0.8333, 0.5527], ["Ga", 0.9987, 0.3327, 0.5531], ["N", 0.0, 0.5, 0.5387], ["N", 0.1667, 0.8333, 0.5387], ["N", 0.0, 0.0, 0.5387], ["N", 0.1667, 0.3333, 0.5387], ["N", 0.3333, 0.6667, 0.5387], ["N", 0.3333, 0.1667, 0.5387], ["N", 0.5, 0.5, 0.5387], ["N", 0.6667, 0.8333, 0.5387], ["N", 0.5, 0.0, 0.5387], ["N", 0.6667, 0.3333, 0.5387], ["N", 0.8333, 0.6667, 0.5387], ["N", 0.8333, 0.1667, 0.5387], ["Ga", 0.0, 0.5, 0.4962], ["Ga", 0.1667, 0.8333, 0.4962], ["Ga", 0.0, 0.0, 0.4962], ["Ga", 0.1667, 0.3333, 0.4962], ["Ga", 0.3333, 0.6667, 0.4962], ["Ga", 0.3333, 0.1667, 0.4962], ["Ga", 0.5, 0.5, 0.4962], ["Ga", 0.6667, 0.8333, 0.4962], ["Ga", 0.5, 0.0, 0.4962], ["Ga", 0.6667, 0.3333, 0.4962], ["Ga", 0.8333, 0.6667, 0.4962], ["Ga", 0.8333, 0.1667, 0.4962], ["N", 0.1667, 0.6667, 0.4823], ["N", 0.3333, 1.0, 0.4823], ["N", 0.1667, 0.1667, 0.4823], ["N", 0.3333, 0.5, 0.4823], ["N", 0.5, 0.8333, 0.4823], ["N", 0.5, 0.3333, 0.4823], ["N", 0.6667, 0.6667, 0.4823], ["N", 0.8333, 1.0, 0.4823], ["N", 0.6667, 0.1667, 0.4823], ["N", 0.8333, 0.5, 0.4823], ["N", 0.0, 0.8333, 0.4823], ["N", 1.0, 0.3333, 0.4823], ["Ga", 0.1667, 0.6667, 0.4399], ["Ga", 0.3333, 1.0, 0.4399], ["Ga", 0.1667, 0.1667, 0.4399], ["Ga", 0.3333, 0.5, 0.4399], ["Ga", 0.5, 0.8333, 0.4399], ["Ga", 0.5, 0.3333, 0.4399], ["Ga", 0.6667, 0.6667, 0.4399], ["Ga", 0.8333, 1.0, 0.4399], ["Ga", 0.6667, 0.1667, 0.4399], ["Ga", 0.8333, 0.5, 0.4399], ["Ga", 0.0, 0.8333, 0.4399], ["Ga", 1.0, 0.3333, 0.4399], ["N", 0.0, 0.5, 0.426], ["N", 0.1667, 0.8333, 0.426], ["N", 0.0, 0.0, 0.426], ["N", 0.1667, 0.3333, 0.426], ["N", 0.3333, 0.6667, 0.426], ["N", 0.3333, 0.1667, 0.426], ["N", 0.5, 0.5, 0.426], ["N", 0.6667, 0.8333, 0.426], ["N", 0.5, 0.0, 0.426], ["N", 0.6667, 0.3333, 0.426], ["N", 0.8333, 0.6667, 0.426], ["N", 0.8333, 0.1667, 0.426], ["Ga", 0.0, 0.5, 0.3835], ["Ga", 0.1667, 0.8333, 0.3835], ["Ga", 0.0, 0.0, 0.3835], ["Ga", 0.1667, 0.3333, 0.3835], ["Ga", 0.3333, 0.6667, 0.3835], ["Ga", 0.3333, 0.1667, 0.3835], ["Ga", 0.5, 0.5, 0.3835], ["Ga", 0.6667, 0.8333, 0.3835], ["Ga", 0.5, 0.0, 0.3835], ["Ga", 0.6667, 0.3333, 0.3835], ["Ga", 0.8333, 0.6667, 0.3835], ["Ga", 0.8333, 0.1667, 0.3835], ["N", 0.1667, 0.6667, 0.3696], ["N", 0.3333, 1.0, 0.3696], ["N", 0.1667, 0.1667, 0.3696], ["N", 0.3333, 0.5, 0.3696], ["N", 0.5, 0.8333, 0.3696], ["N", 0.5, 0.3333, 0.3696], ["N", 0.6667, 0.6667, 0.3696], ["N", 0.8333, 1.0, 0.3696], ["N", 0.6667, 0.1667, 0.3696], ["N", 0.8333, 0.5, 0.3696], ["N", 0.0, 0.8333, 0.3696], ["N", 1.0, 0.3333, 0.3696], ["H", 0.3333, 1.0, 0.3475], ["H", 0.1667, 0.1667, 0.3475], ["H", 0.3333, 0.5, 0.3475], ["H", 0.5, 0.8333, 0.3475], ["H", 0.6667, 0.6667, 0.3475], ["H", 0.6667, 0.1667, 0.3475], ["H", 0.8333, 0.5, 0.3475], ["H", 0.0, 0.8333, 0.3475], ["H", 1.0, 0.3333, 0.3475], ["Ga", 0.0008, 0.4968, 0.9992], ["Ga", 0.1763, 0.8393, 0.9972], ["Ga", 0.0067, 0.0027, 0.9999], ["Ga", 0.1708, 0.3346, 0.0008], ["Ga", 0.3355, 0.6667, 0.9997], ["Ga", 0.3398, 0.1697, 0.9983], ["Ga", 0.5015, 0.5025, 0.999], ["Ga", 0.6684, 0.8324, 0.0045], ["Ga", 0.504, 0.0019, 0.0007], ["Ga", 0.6706, 0.3391, 0.0023], ["Ga", 0.8367, 0.6685, 0.0007], ["Ga", 0.8368, 0.1655, 0.0015], ["N", 0.1688, 0.6682, 0.0123], ["N", 0.3388, 0.0029, 0.0136], ["N", 0.1729, 0.1686, 0.0133], ["N", 0.3357, 0.5021, 0.0142], ["N", 0.5002, 0.8347, 0.0145], ["N", 0.5019, 0.3367, 0.0138], ["N", 0.668, 0.6644, 0.015], ["N", 0.8383, 0.0007, 0.0149], ["N", 0.6697, 0.1684, 0.0142], ["N", 0.8391, 0.5038, 0.0145], ["N", 0.0081, 0.8356, 0.0132], ["N", 0.003, 0.3323, 0.0145], ["Ga", 0.1667, 0.6673, 0.0552], ["Ga", 0.3334, 0.0002, 0.0558], ["Ga", 0.1678, 0.1669, 0.0559], ["Ga", 0.3339, 0.5005, 0.0562], ["Ga", 0.4989, 0.8334, 0.0568], ["Ga", 0.4993, 0.3337, 0.056], ["Ga", 0.6664, 0.6649, 0.0568], ["Ga", 0.835, 0.0008, 0.0569], ["Ga", 0.6667, 0.1666, 0.0566], ["Ga", 0.8348, 0.5011, 0.0565], ["Ga", 0.0017, 0.8337, 0.0556], ["Ga", 0.0007, 0.3337, 0.0565], ["N", 0.0, 0.5, 0.0703], ["N", 0.1667, 0.8333, 0.0703], ["N", 0.0, 0.0, 0.0703], ["N", 0.1667, 0.3333, 0.0703], ["N", 0.3333, 0.6667, 0.0703], ["N", 0.3333, 0.1667, 0.0703], ["N", 0.5, 0.5, 0.0703], ["N", 0.6667, 0.8333, 0.0703], ["N", 0.5, 0.0, 0.0703], ["N", 0.6667, 0.3333, 0.0703], ["N", 0.8333, 0.6667, 0.0703], ["N", 0.8333, 0.1667, 0.0703], ["Ga", 0.0, 0.5, 0.1127], ["Ga", 0.1667, 0.8333, 0.1127], ["Ga", 0.0, 0.0, 0.1127], ["Ga", 0.1667, 0.3333, 0.1127], ["Ga", 0.3333, 0.6667, 0.1127], ["Ga", 0.3333, 0.1667, 0.1127], ["Ga", 0.5, 0.5, 0.1127], ["Ga", 0.6667, 0.8333, 0.1127], ["Ga", 0.5, 0.0, 0.1127], ["Ga", 0.6667, 0.3333, 0.1127], ["Ga", 0.8333, 0.6667, 0.1127], ["Ga", 0.8333, 0.1667, 0.1127], ["N", 0.1667, 0.6667, 0.1266], ["N", 0.3333, 1.0, 0.1266], ["N", 0.1667, 0.1667, 0.1266], ["N", 0.3333, 0.5, 0.1266], ["N", 0.5, 0.8333, 0.1266], ["N", 0.5, 0.3333, 0.1266], ["N", 0.6667, 0.6667, 0.1266], ["N", 0.8333, 1.0, 0.1266], ["N", 0.6667, 0.1667, 0.1266], ["N", 0.8333, 0.5, 0.1266], ["N", 0.0, 0.8333, 0.1266], ["N", 1.0, 0.3333, 0.1266], ["Ga", 0.1667, 0.6667, 0.1691], ["Ga", 0.3333, 1.0, 0.1691], ["Ga", 0.1667, 0.1667, 0.1691], ["Ga", 0.3333, 0.5, 0.1691], ["Ga", 0.5, 0.8333, 0.1691], ["Ga", 0.5, 0.3333, 0.1691], ["Ga", 0.6667, 0.6667, 0.1691], ["Ga", 0.8333, 1.0, 0.1691], ["Ga", 0.6667, 0.1667, 0.1691], ["Ga", 0.8333, 0.5, 0.1691], ["Ga", 0.0, 0.8333, 0.1691], ["Ga", 1.0, 0.3333, 0.1691], ["N", 0.0, 0.5, 0.183], ["N", 0.1667, 0.8333, 0.183], ["N", 0.0, 0.0, 0.183], ["N", 0.1667, 0.3333, 0.183], ["N", 0.3333, 0.6667, 0.183], ["N", 0.3333, 0.1667, 0.183], ["N", 0.5, 0.5, 0.183], ["N", 0.6667, 0.8333, 0.183], ["N", 0.5, 0.0, 0.183], ["N", 0.6667, 0.3333, 0.183], ["N", 0.8333, 0.6667, 0.183], ["N", 0.8333, 0.1667, 0.183], ["Ga", 0.0, 0.5, 0.2255], ["Ga", 0.1667, 0.8333, 0.2255], ["Ga", 0.0, 0.0, 0.2255], ["Ga", 0.1667, 0.3333, 0.2255], ["Ga", 0.3333, 0.6667, 0.2255], ["Ga", 0.3333, 0.1667, 0.2255], ["Ga", 0.5, 0.5, 0.2255], ["Ga", 0.6667, 0.8333, 0.2255], ["Ga", 0.5, 0.0, 0.2255], ["Ga", 0.6667, 0.3333, 0.2255], ["Ga", 0.8333, 0.6667, 0.2255], ["Ga", 0.8333, 0.1667, 0.2255], ["N", 0.1667, 0.6667, 0.2394], ["N", 0.3333, 1.0, 0.2394], ["N", 0.1667, 0.1667, 0.2394], ["N", 0.3333, 0.5, 0.2394], ["N", 0.5, 0.8333, 0.2394], ["N", 0.5, 0.3333, 0.2394], ["N", 0.6667, 0.6667, 0.2394], ["N", 0.8333, 1.0, 0.2394], ["N", 0.6667, 0.1667, 0.2394], ["N", 0.8333, 0.5, 0.2394], ["N", 0.0, 0.8333, 0.2394], ["N", 1.0, 0.3333, 0.2394], ["H", 0.3333, 1.0, 0.2615], ["H", 0.1667, 0.1667, 0.2615], ["H", 0.3333, 0.5, 0.2615], ["H", 0.5, 0.8333, 0.2615], ["H", 0.6667, 0.6667, 0.2615], ["H", 0.6667, 0.1667, 0.2615], ["H", 0.8333, 0.5, 0.2615], ["H", 0.0, 0.8333, 0.2615], ["H", 1.0, 0.3333, 0.2615], ["O", 0.7249, 0.3427, 0.7058], ["O", 0.2151, 0.8609, 0.9573], ["O", 0.4819, 0.5014, 0.9593], ["O", 0.1716, 0.3445, 0.9605], ["Hf", 0.1892, 0.0158, 0.6688], ["Ba", 0.043, 0.0237, 0.8095], ["O", 0.8275, 0.6801, 0.961], ["Ba", 0.3726, 0.6329, 0.7984], ["Hf", 0.4122, 0.4412, 0.8593], ["O", 0.3355, 0.6043, 0.7447], ["O", 0.4424, 0.8643, 0.7692], ["Hf", 0.6432, 0.9728, 0.6755], ["O", 0.5966, 0.8458, 0.858], ["O", 0.2056, 0.0134, 0.9012], ["O", 0.3747, 0.3872, 0.9023], ["O", 0.1184, 0.3341, 0.6499], ["O", 0.1858, 0.7073, 0.8753], ["O", 0.6076, 0.3273, 0.7639], ["Hf", 0.1665, 0.7863, 0.8384], ["O", 0.3473, 0.1781, 0.6474], ["Hf", 0.4107, 0.7978, 0.7278], ["O", 0.5243, 0.0045, 0.9586], ["O", 0.3776, 0.8459, 0.8316], ["Hf", 0.5034, 0.3381, 0.6713], ["O", 0.7339, 0.182, 0.7512], ["O", 0.3201, 0.6306, 0.6486], ["O", 0.5473, 0.7746, 0.7025], ["O", 0.5353, 0.004, 0.7107], ["O", 0.819, 0.6473, 0.6476], ["Hf", 0.5199, 0.8288, 0.9369], ["O", 0.8201, 0.0233, 0.6996], ["Ba", 0.0447, 0.6674, 0.9248], ["O", 0.5475, 0.5719, 0.7611], ["O", 0.4344, 0.8986, 0.9051], ["Ba", 0.632, 0.4721, 0.9212], ["O", 0.1167, 0.6161, 0.8156], ["O", 0.9302, 0.4374, 0.7661], ["O", 0.2457, 0.714, 0.7015], ["O", 0.1525, 0.4761, 0.9129], ["O", 0.4232, 0.2103, 0.7056], ["Hf", 0.6255, 0.4823, 0.788], ["Hf", 0.8327, 0.8463, 0.9423], ["Hf", 0.766, 0.2766, 0.7932], ["O", 0.1598, 0.8515, 0.6482], ["O", 0.329, 0.559, 0.8532], ["Hf", 0.4828, 0.6242, 0.6696], ["O", 0.8317, 0.1671, 0.9611], ["O", 0.4817, 0.4437, 0.8185], ["O", 0.5366, 0.1747, 0.9115], ["O", 0.1383, 0.1329, 0.6977], ["O", 0.6121, 0.5929, 0.8695], ["O", 0.5788, 0.1376, 0.811], ["Hf", 0.8446, 0.5265, 0.6741], ["O", 0.1945, 0.9368, 0.7081], ["O", 0.6802, 0.3436, 0.9625], ["Hf", 0.002, 0.3163, 0.9358], ["O", 0.021, 0.317, 0.703], ["O", 0.519, 0.0007, 0.6492], ["Hf", 0.1056, 0.1047, 0.8838], ["O", 0.2822, 0.2955, 0.7508], ["Hf", 0.2157, 0.1014, 0.7363], ["Hf", 0.3279, 0.4887, 0.9331], ["O", 0.4774, 0.4723, 0.6443], ["Ba", 0.6597, 0.1061, 0.8646], ["Hf", 0.0848, 0.7347, 0.7185], ["Ba", 0.7875, 0.8027, 0.7336], ["Hf", 0.9867, 0.1532, 0.6764], ["O", 0.8053, 0.6557, 0.7767], ["O", 0.8646, 0.234, 0.822], ["Hf", 0.3959, 0.7524, 0.8731], ["O", 0.778, 0.4498, 0.8106], ["O", 0.0411, 0.9927, 0.7554], ["Hf", 0.9565, 0.6204, 0.7913], ["O", 0.3603, 0.6734, 0.9595], ["O", 0.3104, 0.4924, 0.6936], ["O", 0.8498, 0.7551, 0.9056], ["O", 0.9916, 0.509, 0.6493], ["O", 0.246, 0.9785, 0.8172], ["O", 0.4476, 0.668, 0.9077], ["O", 0.9924, 0.4707, 0.9601], ["Hf", 0.1465, 0.5043, 0.6774], ["O", 0.0982, 0.7355, 0.7598], ["Hf", 0.8854, 0.3436, 0.7279], ["Hf", 0.7409, 0.8014, 0.8761], ["O", 0.816, 0.1266, 0.6501], ["Hf", 0.6821, 0.1996, 0.9404], ["Hf", 0.5535, 0.1787, 0.7321], ["O", 0.9323, 0.9646, 0.8621], ["Hf", 0.4054, 0.9882, 0.7958], ["O", 0.0258, 0.0217, 0.6487], ["O", 0.2104, 0.2473, 0.8537], ["O", 0.6687, 0.3598, 0.65], ["O", 0.3738, 0.0707, 0.7573], ["O", 0.3577, 0.161, 0.9592], ["O", 0.9982, 0.5274, 0.7038], ["Ba", 0.0556, 0.4075, 0.8594], ["O", 0.665, 0.8282, 0.9646], ["O", 0.9948, 0.9956, 0.9602], ["O", 0.8322, 0.2951, 0.9099], ["O", 0.7097, 0.8909, 0.912], ["Hf", 0.3448, 0.028, 0.9307], ["O", 0.0209, 0.1867, 0.9065], ["O", 0.9848, 0.7579, 0.8237], ["Hf", 0.3986, 0.4734, 0.732], ["O", 0.5477, 0.5071, 0.6977], ["O", 0.6289, 0.8087, 0.649], ["O", 0.8966, 0.6855, 0.7036]]}, "definitions": "The barrier for holes is the channel's valence edge less the insulator's, and that for electrons is the insulator's conduction edge less the channel's. By our own rule, the glass's valence edge passes over one filled level for every 20 anions, which in oxides usually puts it 0.2 to 0.7 eV under the highest, and with nitrogen can put it further. Its conduction edge passes over up to as many empty levels that are spread over fewer than ten atoms.", "run_times": ["r²SCAN and HSE06 on the channel's crystal (4 atoms): 11 s on 16 vCPUs (Intel Xeon).", "melt, quench and vibrations of the glass with PET-MAD, 6 runs (98 atoms): 853 to 956 s each on 4 vCPUs (Intel Xeon).", "r²SCAN relaxation of the glass in the DFT code, 6 runs (98 atoms): 169 to 1,075 s each on 16 vCPUs (AMD EPYC, Intel Xeon).", "levels of the glass in the DFT code, once with HSE06 and twice with dielectric-dependent PBE0, 6 runs (98 atoms): 490 to 875 s each on 16 vCPUs (AMD EPYC, Intel Xeon).", "melt and quench of the insulator on the channel with PET-MAD, 10 runs (275 atoms): 776 to 3,564 s each on 16 vCPUs (AMD EPYC, Intel Xeon).", "r²SCAN relaxation of the stack in the DFT code, 10 runs (365 atoms): 426 to 1,045 s each on 16 vCPUs (AMD EPYC, Intel Xeon)."]}